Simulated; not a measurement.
{"formula": "Zn3Al2Te6", "space_group": "R3", "property": "Raman spectrum", "method": {"name": "harmonic modes at Γ, from force constants by displacements in r²SCAN+rVV10, and Born charges and Raman tensors by perturbation theory in r²SCAN, with Placzek's formula for a powder's areas at 532 nm and 300 K, off resonance", "program": "The DFT code, with our own scripts for the modes, their symmetries and their areas", "known_error": "In our tests on 40 insulators, half of 110 measured Raman lines were met within 1.4%, and nine in ten within 7%; the line of largest area was the one that is measured strongest in 8 of 10 crystals (whose spectra we took from memory), and no efficiency was set against a measured one."}, "notes": ["Strongest means of largest area. Widths aren't calculated, and a narrow line may stand taller.", "Only a few kinds of bond are examined in naming a mode's motion, so it may also stretch others.", "Stability away from Γ wasn't calculated.", "The values leave out spin–orbit coupling.", "The remaining notes are on the crystal's structure and ground state.", "The gap in r²SCAN+rVV10 is typically 20 to 30% too narrow, by our tests.", "With spin–orbit coupling a gap in r²SCAN+rVV10 is usually too narrow, so it needn't be nearer the real one than the gap without."], "caution": "Some of these results are doubtful; see the notes after them.", "structure": {"cell": {"a": 7.369, "c": 20.896}, "sites": [["Zn", "9b", 0.0055, 0.3155, 0], ["Al", "3a", 0, 0, 0.1639], ["Al", "3a", 0, 0, 0.4994], ["Te", "3a", 0, 0, 0.2908], ["Te", "3a", 0, 0, 0.6264], ["Te", "3a", 0, 0, 0.9464], ["Te", "9b", 0.0126, 0.3449, 0.4595]], "relaxed_in": "r²SCAN+rVV10", "starting_structure": "a calculated one, made by putting other elements into a structure from the Materials Project or the Crystallography Open Database and relaxing it with the learned potential PET-OMat"}, "values": {"lines_allowed_by_symmetry": 20, "strongest_line_cm-1": 100, "strongest_line_percent_of_area": 51, "strongest_line_efficiency_1e-9_per_cm_per_sr": 2000, "total_efficiency_1e-9_per_cm_per_sr": 4000, "lines": [{"frequency_cm-1": 44, "symmetry": "E", "area_percent_of_strongest": null, "kinetic_energy_and_motion": "Te 76%, Zn 18%"}, {"frequency_cm-1": 56, "symmetry": "E", "area_percent_of_strongest": 7, "kinetic_energy_and_motion": "Te 64%, Zn 35%"}, {"frequency_cm-1": 62, "symmetry": "A", "area_percent_of_strongest": 10, "kinetic_energy_and_motion": "Te 82%"}, {"frequency_cm-1": 69, "symmetry": "A", "area_percent_of_strongest": 15, "kinetic_energy_and_motion": "Te 75%, Zn 15%"}, {"frequency_cm-1": 75, "symmetry": "E", "area_percent_of_strongest": 3, "kinetic_energy_and_motion": "Zn 51%, Te 48%"}, {"frequency_cm-1": 92, "symmetry": "E", "area_percent_of_strongest": 23, "kinetic_energy_and_motion": "Te 87%"}, {"frequency_cm-1": 100, "symmetry": "A", "area_percent_of_strongest": 100, "kinetic_energy_and_motion": "Te 89%"}, {"frequency_cm-1": 131, "symmetry": "E", "area_percent_of_strongest": 6, "kinetic_energy_and_motion": "Te 96%"}, {"frequency_cm-1": 140, "symmetry": "A", "area_percent_of_strongest": 10, "kinetic_energy_and_motion": "Te 52%, Zn 48%"}, {"frequency_cm-1": 142, "symmetry": "A", "area_percent_of_strongest": 1, "kinetic_energy_and_motion": "Te 83%, Zn 16%"}, {"frequency_cm-1": 147, "symmetry": "A", "area_percent_of_strongest": "<1", "kinetic_energy_and_motion": "Te 79%, Zn 21%"}, {"frequency_cm-1": 153, "symmetry": "E", "area_percent_of_strongest": "<1", "kinetic_energy_and_motion": "Te 51%, Zn 49%; stretches Zn–Te"}, {"frequency_cm-1": 166, "symmetry": "A", "area_percent_of_strongest": 5, "kinetic_energy_and_motion": "Zn 73%, Te 27%; stretches Zn–Te"}, {"frequency_cm-1": 170, "symmetry": "E", "area_percent_of_strongest": 4, "kinetic_energy_and_motion": "Zn 56%, Te 44%; stretches Zn–Te"}, {"frequency_cm-1": 207, "symmetry": "A", "area_percent_of_strongest": 5, "kinetic_energy_and_motion": "Zn 81%, Te 19%; stretches Zn–Te"}, {"frequency_cm-1": 207, "symmetry": "E", "area_percent_of_strongest": 2, "kinetic_energy_and_motion": "Zn 64%, Te 36%; stretches Zn–Te"}, {"frequency_cm-1": 287, "symmetry": "A", "area_percent_of_strongest": "<1", "kinetic_energy_and_motion": "Al 88%; stretches Al–Te"}, {"frequency_cm-1": 296, "symmetry": "E", "area_percent_of_strongest": "<1", "kinetic_energy_and_motion": "Al 85%, Te 15%; stretches Al–Te"}, {"frequency_cm-1": 306, "symmetry": "A", "area_percent_of_strongest": "<1", "kinetic_energy_and_motion": "Al 90%; stretches Al–Te"}, {"frequency_cm-1": 318, "symmetry": "E", "area_percent_of_strongest": "<1", "kinetic_energy_and_motion": "Al 91%; stretches Al–Te"}], "optical_modes_by_where_symmetry_allows_them": {"Raman and infrared": "10A + 10E"}, "mean_electronic_permittivity": 7.38}, "ground_state": {"method": "r²SCAN+rVV10", "program": "dft", "energy_above_hull_meV_per_atom": 19, "magnetic_order": "none"}, "notes_on_the_results": {"notes": ["Its lines under 50 cm⁻¹ aren't counted among the strongest, in the shares or in the efficiencies. They lie close to the laser's own line, and their areas go nearly as the inverse square of an unsure frequency. As calculated, and in percent of the strongest line above 50 cm⁻¹, the area is 14 at 44 cm⁻¹.", "In the vibration at 100 cm⁻¹, with the largest move of an atom taken as 0.1 Å, the first-order changes of length include +0.01 to +0.04 Å for Zn–Te (2.56 to 2.70 Å long, and changing most at 2.70) and +0.01 to +0.05 Å for Al–Te (2.63 to 2.65 Å long, and changing most at 2.63).", "For the three strongest lines above 50 cm⁻¹, the sites with at least 15% of the kinetic energy are: Te4 (62%) and Te3 (21%) in the A line at 100 cm⁻¹; Te4 (84%) in the E line at 92 cm⁻¹; Te2 (33%), Te4 (21%), Te1 (21%) and Zn (15%) in the A line at 69 cm⁻¹. An element's sites are numbered in the structure's order.", "With a least direct gap of only 2.17 eV in r²SCAN+rVV10, the Raman strengths are rough, and in our test a gap of 1.2 eV gave ZnO the wrong strongest line. They grow fast as a gap narrows, so any error in the gap shows in them, and a laser of 2.33 eV that is near the real gap, or above it, gives other strengths, by resonance.", "Polar modes are given at their transverse frequencies, with only the Raman area that is scattered within about 15 cm⁻¹ of those. Their longitudinal and oblique waves scatter at other frequencies, up to 324 cm⁻¹, and are left out of the lines, the total and the shares."]}, "run_times": {"this_property": ["r²SCAN+rVV10 finite-difference Γ-point phonons with their ground state (11 atoms, 4×4×4 k-mesh): 1.8 min on 16 vCPUs (AMD EPYC).", "r²SCAN DFPT permittivity and Born charges with their ground state (11 atoms, 4×4×4 k-mesh, further k-points of its own for the field's response): 49 s on 16 vCPUs (AMD EPYC).", "r²SCAN DFPT Raman tensors and χ⁽²⁾ with their ground state (11 atoms, 3×3×3 k-mesh, 6×6×6 k-mesh for the density and further k-points of its own for the field's response): 11 min on 16 vCPUs (AMD EPYC).", "Together these used 3.6 vCPU-hours."]}}